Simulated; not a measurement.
{"formula": "Y2ScZr", "space_group": "P4mm", "property": "magnetic ground state among collinear orders", "method": {"name": "r²SCAN", "program": "dft", "known_error": "On metals with no moment on V to Ni or in an f shell in our tests, it told rightly whether a magnet has a net moment or is an antiferromagnet in 4 of 7, gave moments to 7 of 18 that have no magnetic order, and made weak magnets' moments several times too large. Its competing phases and elements may have used any of our builds. Put on one zero, their energies agreed within 0.13 meV per atom in nine of ten, but about one magnetic run in fifty ended in another state."}, "notes": ["The moments are spins alone, and a site's is that within a sphere whose radius is about 0.4 of its atom's shortest bond.", "A label such as Y1 counts that element's sites, in the structure's order."], "caution": "Some of these results are doubtful; see the notes after them.", "structure": {"cell": {"a": 3.397, "c": 9.819}, "sites": [["Y", "1a", 0, 0, 0], ["Y", "1b", 0.5, 0.5, 0.2841], ["Sc", "1a", 0, 0, 0.5442], ["Zr", "1b", 0.5, 0.5, 0.7571]], "relaxed_in": "r²SCAN", "starting_structure": "a calculated one from the Alexandria database"}, "values": {"magnetic_order": "antiferromagnetic", "kind_of_order_is_decided_in_this_method": true, "net_moment_μB_per_formula_unit": 0.0, "site_moments_μB": {"Y1": [0.09, -0.09], "Sc": [0.15, -0.15], "Zr": [0.45, -0.45]}, "list_of_orders": [{"order": "the ground state's order (spins opposed in all of the Zr–Zr pairs at 3.40 Å and all at 9.73 Å)", "energy_meV_per_magnetic_atom": -15.0}, {"order": "spins opposed in all of the Zr–Zr pairs at 3.40 Å and none at 9.73 Å", "energy_meV_per_magnetic_atom": -13.6}, {"order": "no moments", "energy_meV_per_magnetic_atom": 0}]}, "ground_state": {"method": "r²SCAN", "program": "dft", "energy_above_hull_meV_per_atom": 124}, "notes_on_the_results": {"notes": ["By their coarse meshes of k-points, the list's energies can be several meV off.", "Spins are opposed in all of the Zr–Zr pairs at 3.40 Å and in none at 4.80 Å. The spins form alternating (111) layers, 2.3 Å apart. DFT often gives a metal weak moments that the real one lacks, so this one's may not be real.", "This is the lowest state found from 14 collinear starts. The list's distances and energies, per Zr, are from rougher runs with fewer k-points, on the structure relaxed from parallel spins. With the two compared states relaxed and with the full k-points, this state lies 17.7 meV per Zr below the state without moments.", "In its magnetic order, a distortion strains the crystal by up to 0.2%, which is averaged out in the structure that is given."]}}